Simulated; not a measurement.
{"material": "amorphous Ti₀.₈B₀.₂O₁.₆₃N₀.₁₈ on monolayer WS₂", "family": "amorphous insulators on monolayer channels", "design": {"channel": "WS2", "host": "Ti", "guest": "B", "share": 0.2, "nitrogen": 0.1}, "what": "one periodic stack of amorphous Ti₀.₈B₀.₂O₁.₆₃N₀.₁₈ and monolayer WS₂, with two interfaces", "formula": "Ti36W12B9H8N9O76S24", "method": "A stack is periodic, with one perfect trigonal prismatic sheet of 12 formula units between the two faces of a film of the insulator. The film was melted and quenched alone by the learned potential PET-MAD, with every mass set to 25 u, and four hydrogens on each face, which extra anions balance (two H₂O in an oxide). Restraints kept it within 21 Å, the anions apart, and each hydrogen on an anion near its face. That potential, with D3's dispersion, laid the sheet on the film and set the stack's height. Then r²SCAN+rVV10 relaxed its atoms for up to about eight steps at Γ, and r²SCAN at one other k-point lined up the sheet and the film's middle by the potentials at their atoms. The insulator's edges are medians over 6 cells of the glass alone, which PET-MAD quenched and r²SCAN relaxed. They are from PBE0 with 1/ε∞ of exact exchange, in one snapshot of PET-MAD's zero-point and 300 K vibrations. The sheet is cut from the 2H crystal, as r²SCAN+rVV10 relaxes that. Its edges are the free sheet's in HSE06, each moved as spin–orbit coupling moves r²SCAN's. The code is our DFT code, but for the crystal, the spin–orbit shifts and the glass's ε∞, which are VASP's.", "check_against_measurements": {"summary": "This method failed its check, against 20 barriers for holes by photoemission on MoS₂ and WS₂ of one or more layers. A change of insulator was 1.31 eV off (root mean square), where 0.5 was allowed and predicting no change gives 1.28. The values were 1.0 eV off, and the worst, one each of TiO₂ and ZnO, 2.5 eV. Three changes of channel on silica were 0.95 eV off, against 0.57. Six conduction edges by internal photoemission were from 0.4 eV too low to 1.4 eV too high. These figures are from before hydrogen was tethered to the anions in the melt. The channel's gap, which the barrier for electrons subtracts, is unchecked, as are the density, the permittivity and the bonds.", "properties": {}}, "caveats": ["The barriers rest on the dipoles of the film's faces, which the potential and the assumed amount of hydrogen set, and the standard errors leave that out. The potential feels no long-range field, and nothing keeps a film unpolarised. So a stack's barriers are for the film's middle, between faces whose own can differ by 2 eV. An insulator that is grown on a sheet may meet it quite differently, and its screening of the sheet's gap isn't included.", "A stack has a gap if r²SCAN gives it over 0.3 eV at its one k-point. The others are averaged in, and the mean is unsound if they are the majority.", "By our own rule, a cell is partly crystallised if its cations' strongest Bragg peak is over half a perfect crystal's. Glassy ones have 0.15 to 0.4 of it, and some lie between.", "The hybrid's gaps of these glasses can miss those of real films by about 2 eV either way. Silica's is 9.9 eV against a measured 8.9 (Afanas'ev and Stesmans, 2000).", "The quick quench leaves defects in some films, such as molecules of water, or silicon with under four anions."], "this_stack": {"electron_barrier_ev": 0.092, "hole_barrier_ev": 2.04, "r2scan_gap_at_one_k_point_ev": 1.627}, "mean_of_all_stacks": {"electron_barrier_ev": 0.033, "hole_barrier_ev": 2.101, "percent_with_a_gap": 100.0}, "partly_crystallised": false, "strongest_bragg_peak_of_the_cations": 0.239, "closest_pair_across_without_hydrogen": {"atoms": "S–O", "angstrom": 2.79}, "hydrogens_on_no_anion": 0, "oxygens_with_two_or_more_hydrogens": 1, "quench_ps": 14.1, "structure_from_learned_potential": {"lattice_angstrom": [[10.97, 0.0, 0.0], [-5.485, 9.5, 0.0], [0.0, 0.0, 24.72]], "sites_fractional": [["W", 0.1575, 0.6551, 0.0563], ["S", 0.8237, 0.3217, 0.9926], ["S", 0.824, 0.3245, 0.1187], ["W", 0.3239, 0.9891, 0.0563], ["S", 0.9919, 0.6559, 0.9924], ["S", 0.9903, 0.6555, 0.1185], ["W", 0.1573, 0.1557, 0.0562], ["S", 0.8246, 0.8234, 0.9927], ["S", 0.823, 0.8209, 0.1188], ["W", 0.3234, 0.4886, 0.056], ["S", 0.9906, 0.156, 0.993], ["S", 0.9906, 0.1558, 0.1197], ["W", 0.4911, 0.8226, 0.056], ["S", 0.1563, 0.4875, 0.9937], ["S", 0.1572, 0.4891, 0.1196], ["W", 0.4894, 0.3214, 0.0552], ["S", 0.158, 0.9896, 0.9929], ["S", 0.1572, 0.989, 0.1193], ["W", 0.6568, 0.6561, 0.0549], ["S", 0.323, 0.322, 0.9925], ["S", 0.3249, 0.3227, 0.1192], ["W", 0.8241, 0.9893, 0.0562], ["S", 0.4895, 0.6556, 0.9924], ["S", 0.4914, 0.6558, 0.1188], ["W", 0.6575, 0.1558, 0.0562], ["S", 0.3241, 0.8224, 0.993], ["S", 0.3243, 0.8223, 0.1193], ["W", 0.824, 0.4892, 0.055], ["S", 0.4904, 0.1542, 0.9932], ["S", 0.4913, 0.1573, 0.1192], ["W", 0.9909, 0.8227, 0.0558], ["S", 0.6569, 0.4885, 0.9917], ["S", 0.6555, 0.4893, 0.1169], ["W", 0.9903, 0.3221, 0.0564], ["S", 0.6579, 0.9899, 0.993], ["S", 0.6576, 0.9898, 0.1195], ["O", 0.5731, 0.728, 0.544], ["B", 0.2826, 0.8561, 0.8088], ["Ti", 0.6296, 0.5769, 0.6721], ["O", 0.3436, 0.9985, 0.8146], ["Ti", 0.2771, 0.2865, 0.4188], ["Ti", 0.147, 0.3989, 0.5907], ["Ti", 0.95, 0.4878, 0.5112], ["Ti", 0.9005, 0.383, 0.7874], ["B", 0.045, 0.1115, 0.2952], ["Ti", 0.5088, 0.1669, 0.809], ["O", 0.5323, 0.6849, 0.6566], ["O", 0.0304, 0.9484, 0.6089], ["O", 0.9625, 0.1715, 0.3026], ["O", 0.7938, 0.7498, 0.6147], ["O", 0.6046, 0.5829, 0.7544], ["O", 0.0976, 0.7795, 0.5693], ["O", 0.3542, 0.0128, 0.5211], ["O", 0.5445, 0.1636, 0.4348], ["Ti", 0.2162, 0.9995, 0.5711], ["O", 0.0726, 0.4257, 0.4619], ["O", 0.2378, 0.6677, 0.3452], ["O", 0.775, 0.755, 0.7079], ["O", 0.7536, 0.5131, 0.6607], ["O", 0.3417, 0.6647, 0.4444], ["B", 0.7428, 0.6946, 0.7613], ["O", 0.4002, 0.2738, 0.3666], ["N", 0.3715, 0.7885, 0.8056], ["N", 0.7244, 0.4757, 0.4202], ["O", 0.3263, 0.4638, 0.56], ["O", 0.3628, 0.906, 0.4058], ["O", 0.0692, 0.2835, 0.6491], ["O", 0.9413, 0.417, 0.2654], ["O", 0.8725, 0.0514, 0.711], ["O", 0.7111, 0.2423, 0.7815], ["B", 0.7159, 0.5001, 0.368], ["B", 0.6336, 0.8214, 0.3264], ["Ti", 0.8945, 0.2825, 0.331], ["O", 0.2461, 0.5457, 0.6437], ["O", 0.0697, 0.646, 0.6701], ["O", 0.478, 0.3802, 0.6984], ["O", 0.4142, 0.86, 0.6867], ["N", 0.9401, 0.3459, 0.7129], ["Ti", 0.4843, 0.0417, 0.6563], ["O", 0.8203, 0.3378, 0.622], ["Ti", 0.8938, 0.7832, 0.3181], ["Ti", 0.1736, 0.6824, 0.6061], ["O", 0.8174, 0.7653, 0.5007], ["O", 0.5149, 0.308, 0.2569], ["O", 0.4597, 0.1497, 0.7219], ["O", 0.0144, 0.4541, 0.3588], ["Ti", 0.9591, 0.2319, 0.4662], ["O", 0.5658, 0.4807, 0.5963], ["O", 0.5677, 0.2225, 0.8784], ["Ti", 0.9019, 0.921, 0.6647], ["O", 0.6053, 0.8593, 0.7667], ["Ti", 0.4766, 0.8301, 0.4208], ["O", 0.3935, 0.3627, 0.4739], ["O", 0.033, 0.9551, 0.7207], ["Ti", 0.7354, 0.0821, 0.7646], ["O", 0.7234, 0.5385, 0.3193], ["Ti", 0.727, 0.2893, 0.4239], ["N", 0.3374, 0.5617, 0.7426], ["O", 0.0007, 0.6378, 0.4617], ["O", 0.5656, 0.9433, 0.482], ["B", 0.8971, 0.1013, 0.5585], ["N", 0.1983, 0.2836, 0.7482], ["O", 0.8451, 0.2011, 0.4017], ["O", 0.8801, 0.5179, 0.7556], ["Ti", 0.4592, 0.7389, 0.7164], ["O", 0.3475, 0.0488, 0.3181], ["O", 0.0804, 0.9697, 0.5067], ["O", 0.7291, 0.2957, 0.3374], ["O", 0.6323, 0.7879, 0.429], ["O", 0.1842, 0.1911, 0.281], ["Ti", 0.3993, 0.4135, 0.7741], ["O", 0.5727, 0.0606, 0.5877], ["Ti", 0.9066, 0.4918, 0.6843], ["O", 0.4509, 0.2976, 0.8046], ["Ti", 0.0238, 0.8566, 0.7889], ["O", 0.8359, 0.0366, 0.5103], ["Ti", 0.1566, 0.4149, 0.7155], ["O", 0.7116, 0.7808, 0.3052], ["Ti", 0.033, 0.1157, 0.7651], ["O", 0.2526, 0.418, 0.3821], ["O", 0.0045, 0.2365, 0.5478], ["O", 0.6967, 0.2083, 0.2332], ["O", 0.2257, 0.0707, 0.428], ["O", 0.5908, 0.0172, 0.8212], ["O", 0.3556, 0.7581, 0.5785], ["O", 0.9908, 0.9687, 0.303], ["O", 0.3713, 0.49, 0.8375], ["O", 0.3079, 0.9854, 0.6289], ["O", 0.897, 0.7737, 0.3898], ["O", 0.1022, 0.4573, 0.7905], ["O", 0.7809, 0.5062, 0.2168], ["O", 0.9237, 0.4849, 0.8614], ["B", 0.4926, 0.2643, 0.6897], ["Ti", 0.8563, 0.663, 0.4492], ["Ti", 0.6998, 0.3633, 0.2647], ["O", 0.6783, 0.0998, 0.6914], ["Ti", 0.2761, 0.5793, 0.8193], ["Ti", 0.6859, 0.3964, 0.5918], ["Ti", 0.537, 0.0888, 0.5196], ["O", 0.0074, 0.715, 0.2981], ["O", 0.1844, 0.6406, 0.2344], ["N", 0.0749, 0.5147, 0.5671], ["Ti", 0.4291, 0.6496, 0.5906], ["N", 0.0843, 0.1655, 0.4489], ["Ti", 0.4217, 0.3507, 0.5467], ["N", 0.8432, 0.7369, 0.8018], ["Ti", 0.6864, 0.8486, 0.4946], ["B", 0.1175, 0.0572, 0.4643], ["O", 0.5506, 0.8619, 0.343], ["Ti", 0.8539, 0.2037, 0.657], ["Ti", 0.3568, 0.2089, 0.2974], ["O", 0.8364, 0.5545, 0.5493], ["O", 0.5614, 0.2873, 0.5376], ["O", 0.1398, 0.7784, 0.805], ["O", 0.2814, 0.1947, 0.5729], ["Ti", 0.0939, 0.6078, 0.2992], ["N", 0.8052, 0.3026, 0.4915], ["Ti", 0.9209, 0.777, 0.5648], ["O", 0.0611, 0.0263, 0.8199], ["O", 0.902, 0.17, 0.7999], ["O", 0.1876, 0.5947, 0.8837], ["Ti", 0.3736, 0.067, 0.3932], ["B", 0.5184, 0.8833, 0.8029], ["O", 0.5475, 0.2504, 0.6415], ["O", 0.8495, 0.0497, 0.6088], ["Ti", 0.1952, 0.5365, 0.4024], ["H", 0.8767, 0.5608, 0.2044], ["H", 0.6114, 0.1189, 0.2364], ["H", 0.9567, 0.3918, 0.2296], ["H", 0.2826, 0.7076, 0.2294], ["H", 0.0263, 0.5356, 0.8735], ["H", 0.2313, 0.6732, 0.9083], ["H", 0.8985, 0.5568, 0.8548], ["H", 0.5514, 0.2963, 0.8909]]}, "structure_after_r2scan": {"lattice_angstrom": [[10.97, 0.0, 0.0], [-5.485, 9.5, 0.0], [0.0, 0.0, 24.72]], "sites_fractional": [["W", 0.1222, 0.6189, 0.0528], ["S", 0.7886, 0.2857, 0.9887], ["S", 0.7879, 0.2874, 0.1159], ["W", 0.2886, 0.9537, 0.0531], ["S", 0.9565, 0.6206, 0.9891], ["S", 0.9552, 0.619, 0.1155], ["W", 0.1218, 0.1197, 0.0525], ["S", 0.7897, 0.7873, 0.9887], ["S", 0.7877, 0.7851, 0.1159], ["W", 0.2884, 0.4526, 0.0525], ["S", 0.955, 0.1197, 0.9891], ["S", 0.9551, 0.1193, 0.1163], ["W", 0.4561, 0.7866, 0.0527], ["S", 0.1206, 0.451, 0.9896], ["S", 0.1218, 0.4521, 0.1164], ["W", 0.4545, 0.2857, 0.0514], ["S", 0.1223, 0.9533, 0.9891], ["S", 0.1215, 0.9533, 0.1163], ["W", 0.6217, 0.62, 0.0516], ["S", 0.2874, 0.286, 0.9884], ["S", 0.2893, 0.2862, 0.1157], ["W", 0.7888, 0.9529, 0.0526], ["S", 0.4541, 0.6198, 0.9886], ["S", 0.4559, 0.6194, 0.1158], ["W", 0.6218, 0.1199, 0.0525], ["S", 0.2893, 0.7876, 0.9902], ["S", 0.2891, 0.7864, 0.1163], ["W", 0.7882, 0.4528, 0.0518], ["S", 0.4543, 0.1178, 0.9889], ["S", 0.4556, 0.121, 0.1161], ["W", 0.9555, 0.7868, 0.0525], ["S", 0.6217, 0.4533, 0.988], ["S", 0.6196, 0.4523, 0.114], ["W", 0.9546, 0.2857, 0.0529], ["S", 0.6223, 0.9533, 0.9891], ["S", 0.6224, 0.9536, 0.1161], ["O", 0.5792, 0.7233, 0.5407], ["B", 0.3005, 0.8932, 0.8156], ["Ti", 0.6551, 0.598, 0.6658], ["O", 0.3606, 0.0367, 0.8198], ["Ti", 0.2788, 0.282, 0.417], ["Ti", 0.1603, 0.4076, 0.5873], ["Ti", 0.9588, 0.4731, 0.5065], ["Ti", 0.9217, 0.4215, 0.7859], ["B", 0.0274, 0.0846, 0.2985], ["Ti", 0.5289, 0.2006, 0.8117], ["O", 0.5503, 0.6921, 0.6521], ["O", 0.0657, 0.9869, 0.6157], ["O", 0.9525, 0.155, 0.3001], ["O", 0.8222, 0.7985, 0.6099], ["O", 0.6136, 0.6367, 0.7522], ["O", 0.106, 0.797, 0.5723], ["O", 0.365, 0.0193, 0.527], ["O", 0.5382, 0.1475, 0.4372], ["Ti", 0.2459, 0.0231, 0.5807], ["O", 0.0648, 0.4108, 0.4563], ["O", 0.2203, 0.6604, 0.3489], ["O", 0.8007, 0.7766, 0.7042], ["O", 0.7907, 0.5511, 0.6483], ["O", 0.3383, 0.6447, 0.4452], ["B", 0.7607, 0.7304, 0.7594], ["O", 0.3942, 0.2517, 0.3673], ["N", 0.3883, 0.8258, 0.8144], ["N", 0.7216, 0.4583, 0.422], ["O", 0.3406, 0.4731, 0.5587], ["O", 0.3498, 0.8856, 0.4169], ["O", 0.0873, 0.3051, 0.6487], ["O", 0.9157, 0.4126, 0.2633], ["O", 0.8942, 0.0804, 0.7123], ["O", 0.7352, 0.2791, 0.7834], ["B", 0.7135, 0.466, 0.3675], ["B", 0.6154, 0.8001, 0.3362], ["Ti", 0.8753, 0.2606, 0.3221], ["O", 0.262, 0.5615, 0.6387], ["O", 0.0989, 0.6635, 0.6688], ["O", 0.5248, 0.4169, 0.7], ["O", 0.4713, 0.8865, 0.6876], ["N", 0.9617, 0.3749, 0.712], ["Ti", 0.5147, 0.061, 0.6606], ["O", 0.8422, 0.3567, 0.619], ["Ti", 0.8716, 0.7559, 0.3249], ["Ti", 0.189, 0.694, 0.602], ["O", 0.835, 0.7734, 0.5001], ["O", 0.4982, 0.2689, 0.2578], ["O", 0.4879, 0.1803, 0.7251], ["O", 0.0166, 0.4238, 0.3501], ["Ti", 0.9472, 0.2166, 0.4605], ["O", 0.5858, 0.4957, 0.5932], ["O", 0.5904, 0.2628, 0.88], ["Ti", 0.9253, 0.9514, 0.6656], ["O", 0.6277, 0.8933, 0.7761], ["Ti", 0.4714, 0.8173, 0.4275], ["O", 0.3947, 0.3589, 0.4725], ["O", 0.0528, 0.9849, 0.725], ["Ti", 0.7556, 0.1162, 0.7684], ["O", 0.7125, 0.5192, 0.3208], ["Ti", 0.7198, 0.2734, 0.4239], ["N", 0.3578, 0.6038, 0.7402], ["O", 0.0074, 0.6199, 0.456], ["O", 0.571, 0.9399, 0.486], ["B", 0.9095, 0.1155, 0.5588], ["N", 0.2216, 0.3226, 0.7479], ["O", 0.8351, 0.1871, 0.397], ["O", 0.8947, 0.5493, 0.7504], ["Ti", 0.5131, 0.76, 0.7187], ["O", 0.3336, 0.0171, 0.3251], ["O", 0.087, 0.9935, 0.5155], ["O", 0.7219, 0.3031, 0.3425], ["O", 0.6364, 0.7858, 0.4301], ["O", 0.1692, 0.1562, 0.2866], ["Ti", 0.4232, 0.452, 0.7756], ["O", 0.5912, 0.0736, 0.5908], ["Ti", 0.9289, 0.519, 0.681], ["O", 0.4795, 0.341, 0.8045], ["Ti", 0.0424, 0.8938, 0.7928], ["O", 0.845, 0.0395, 0.5124], ["Ti", 0.178, 0.4499, 0.7137], ["O", 0.6866, 0.7518, 0.3149], ["Ti", 0.0548, 0.1515, 0.766], ["O", 0.2622, 0.4147, 0.3788], ["O", 0.0156, 0.2483, 0.5454], ["O", 0.7051, 0.1898, 0.25], ["O", 0.2222, 0.0599, 0.4339], ["O", 0.6042, 0.0566, 0.8216], ["O", 0.3723, 0.7759, 0.5765], ["O", 0.9638, 0.9428, 0.3089], ["O", 0.3899, 0.5279, 0.8364], ["O", 0.3298, 0.9996, 0.6373], ["O", 0.8868, 0.7481, 0.3953], ["O", 0.1235, 0.4985, 0.7872], ["O", 0.7485, 0.4852, 0.2143], ["O", 0.939, 0.5218, 0.8579], ["B", 0.5277, 0.2932, 0.6916], ["Ti", 0.8536, 0.6359, 0.4566], ["Ti", 0.6863, 0.3535, 0.2669], ["O", 0.704, 0.1335, 0.6949], ["Ti", 0.2934, 0.6177, 0.82], ["Ti", 0.7044, 0.4075, 0.5879], ["Ti", 0.5487, 0.0885, 0.5218], ["O", 0.9874, 0.6932, 0.2991], ["O", 0.1744, 0.6175, 0.2373], ["N", 0.0913, 0.5282, 0.5625], ["Ti", 0.4378, 0.6594, 0.5897], ["N", 0.0844, 0.162, 0.4463], ["Ti", 0.4397, 0.3633, 0.5448], ["N", 0.858, 0.7701, 0.8003], ["Ti", 0.7009, 0.8462, 0.4948], ["B", 0.1197, 0.0614, 0.4674], ["O", 0.5347, 0.8475, 0.3495], ["Ti", 0.8776, 0.2299, 0.658], ["Ti", 0.342, 0.1741, 0.3003], ["O", 0.8336, 0.5365, 0.5329], ["O", 0.5713, 0.2929, 0.537], ["O", 0.157, 0.8153, 0.8105], ["O", 0.3078, 0.2149, 0.5786], ["Ti", 0.0794, 0.5919, 0.3002], ["N", 0.8036, 0.2811, 0.4907], ["Ti", 0.9582, 0.8338, 0.5621], ["O", 0.0783, 0.0637, 0.8224], ["O", 0.9253, 0.2055, 0.8008], ["O", 0.1939, 0.612, 0.8837], ["Ti", 0.3632, 0.0453, 0.3994], ["B", 0.5341, 0.9179, 0.8073], ["O", 0.5784, 0.2736, 0.6435], ["O", 0.8675, 0.0718, 0.6103], ["Ti", 0.1924, 0.5242, 0.3995], ["H", 0.8458, 0.5571, 0.2095], ["H", 0.6182, 0.1023, 0.2448], ["H", 0.9348, 0.3933, 0.227], ["H", 0.2755, 0.6715, 0.2348], ["H", 0.0404, 0.565, 0.8723], ["H", 0.2368, 0.6875, 0.91], ["H", 0.9199, 0.5988, 0.8528], ["H", 0.5961, 0.3494, 0.8918]]}, "definitions": "The barrier for holes is the channel's valence edge less the insulator's, and that for electrons is the insulator's conduction edge less the channel's. By our own rule, the glass's valence edge passes over one filled level for every 20 anions, which in oxides usually puts it 0.2 to 0.7 eV under the highest, and with nitrogen can put it further. Its conduction edge passes over up to as many empty levels that are spread over fewer than ten atoms.", "run_times": ["r²SCAN and HSE06 on the channel in our DFT code, 2 runs (3 to 12 atoms): 22 to 28 s each on 16 vCPUs (AMD EPYC, Intel Xeon).", "melt, quench and vibrations of the glass with PET-MAD, 6 runs (112 atoms): 1,031 to 2,638 s each on 4 vCPUs (AMD EPYC, Intel Xeon).", "r²SCAN relaxation of the glass in our DFT code, 6 runs (112 atoms): 287 to 1,018 s each on 16 vCPUs (AMD EPYC, Intel Xeon).", "levels of the glass in our DFT code, once with HSE06 and twice with dielectric-dependent PBE0, 6 runs (112 atoms): 287 to 1,979 s each on 16 vCPUs (AMD EPYC, Intel Xeon).", "melt and quench of the film with PET-MAD, 16 runs (138 atoms): 1,077 to 2,976 s each on 4 vCPUs (AMD EPYC, Intel Xeon).", "relaxation of the sheet on the film with PET-MAD and D3, 16 runs (174 atoms): 330 to 951 s each on 4 vCPUs (AMD EPYC, Intel Xeon).", "r²SCAN+rVV10 relaxation of the stack in our DFT code, 16 runs (174 atoms): 72 to 234 s each on 16 vCPUs (AMD EPYC, Intel Xeon)."]}